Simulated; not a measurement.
{"formula": "Ti5FeRh4", "space_group": "P4/mmm", "property": "magnetocrystalline anisotropy and orbital moments", "method": {"name": "r²SCAN with spin–orbit coupling, in the projected form, by second variation, summed by tetrahedra", "program": "dft", "known_error": "On 20 ferromagnetic metals in our tests, given their measured structures and orders, it had the measured easy direction for 16 and the anisotropy constant within a factor of two for 10, but another order can reverse its sign. r²SCAN has no unique form for spins that can tilt. On 60 random magnets with small cells, in the DFT code but with smearing, older PAW data and coarser k-meshes, the spin–orbit part in its multicollinear form, which we trust less, differed from the projected form's by a median of 21%, and had the other sign for 6. In the projected form, second variation came within 10% of self-consistent runs for 56 of the 58 of those that had both."}, "notes": ["The anisotropy is for 0 K, and includes the dipolar energy. We haven't tested the orbital moments against measurements.", "An element's sites are numbered as they come in the structure.", "The remaining notes are on the crystal's structure and ground state.", "r²SCAN puts the magnetic metals Cr, Fe and Co too low in energy beside many of their compounds, so one that has been made can seem unstable, most of all where that element is among its competing phases.", "r²SCAN can give a metal moments that are too large, or that the real one lacks, and can choose the wrong order."], "values": {"anisotropy_constant_MJ_per_m3": 0.042, "anisotropy_energy_meV_per_magnetic_atom": 0.038, "easy_axis": "c", "direction_is_clear_of_the_k_point_error": true, "orbital_moments_μB": {"spins along c": {"Ti1": 0.001, "Ti3": -0.009, "Fe": 0.027, "Rh1": 0.001, "Rh2": 0.003}, "spins along a": {"Ti1": -0.006, "Ti3": -0.009, "Fe": 0.026, "Rh1": 0.002, "Rh2": 0.007}}}, "structure": {"cell": {"a": 2.986, "c": 16.219}, "sites": [["Ti", "1a", 0, 0, 0], ["Ti", "2g", 0, 0, 0.2065], ["Ti", "2g", 0, 0, 0.41], ["Fe", "1d", 0.5, 0.5, 0.5], ["Rh", "2h", 0.5, 0.5, 0.1097], ["Rh", "2h", 0.5, 0.5, 0.3071]], "relaxed_in": "r²SCAN", "starting_structure": "a calculated one from the Alexandria database"}, "ground_state": {"method": "r²SCAN", "program": "dft", "energy_above_hull_meV_per_atom": 17, "magnetic_order": "ferrimagnetic"}, "notes_on_the_results": {"notes": ["Spin–orbit coupling is added to the collinear state by second variation. In r²SCAN the spin moments within atomic spheres are Ti1 −0.53, Ti2 0.09, Ti3 −0.42, Fe 1.72, Rh1 −0.03, Rh2 0.09 μB. The magnetic atoms are taken to be those of Fe.", "The easy axis is c. Spins at right angles to it, along a, cost 0.0383 meV per magnetic atom more, so K = 0.042 MJ/m³, to within about 0.020 from the k-points and how they are summed.", "In meV per magnetic atom, the energy along a less that along c is made of +0.048 from spin–orbit coupling in second variation with smearing, +0.012 from removing the smearing and −0.022 from the dipolar fields between the atoms (without a sample's shape). Half the change in each element's spin–orbit energy is Ti −0.007, Fe −0.016, Rh +0.070. That splits what two elements cause together equally between them, and would add up to the first part if second order were exact.", "Orbital moments are means over a site's atoms, projected on orthogonalised (Löwdin) atomic orbitals, in second variation, and positive where parallel to the atom's spin.", "The dipolar part is summed over the spin density of the run without spin–orbit coupling. It leaves out each atom's field on itself, taking an atom to be all the points that lie nearest to it.", "In its projected form, r²SCAN sees the spin density only along the direction that is being tested, so a tilt of the spins away from that direction has no exchange field.", "The finest k-mesh has 4,056 points. The directions' energies are summed on it by tetrahedra, which have no smearing but converge more slowly with the k-mesh. The density, the spin and orbital moments and the elements' shares have a Gaussian smearing of 0.1 eV. The PAW data and the cutoff, of 561 eV, are the defaults of the DFT code."]}, "run_times": {"this_property": ["r²SCAN single point (10 atoms, 507 k-points, spin-polarised): 68 s on 4 vCPUs (Intel Xeon).", "NumPy and SciPy, dipolar sum over the spin density: 10 s on 4 vCPUs (Intel Xeon).", "r²SCAN single point with force-theorem magnetic anisotropy, continued from the converged state (10 atoms, 507 k-points, 4,056-point k-mesh for the non-self-consistent bands, spin-polarised): 12 min on 4 vCPUs (Intel Xeon).", "Together these used 55 vCPU-minutes."]}}